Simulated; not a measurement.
{"formula": "ScSi", "space_group": "Cmcm", "property": "relaxed structure and ground state", "method": {"name": "r²SCAN+rVV10", "program": "dft", "in_general": "The crystal is relaxed with density functional theory in a plane-wave PAW code, using r²SCAN+rVV10, with spin. That is r²SCAN, a meta-GGA functional, with the nonlocal rVV10 term for dispersion forces. DFT starts from a learned potential's guess (PET-MAD or PET-OMat) where that lies near the starting structure, and from the starting structure too where the guess goes far. A few collinear magnetic orders are tried wherever a moment survives, and the relaxation keeps the starting symmetry unless such an order lowers it. All this is at 0 K, for perfectly ordered crystals, without zero-point energy, spin–orbit coupling or a Hubbard U."}, "values": {"volume_Å3_per_atom": 17.97, "density_g_per_cm3": 3.37, "formation_energy_eV_per_atom": -0.891, "cohesive_energy_eV_per_atom": 5.41, "band_gap_eV": 0.0, "magnetic_order": "none"}, "structure": {"cell": {"a": 3.983, "b": 9.873, "c": 3.657}, "sites": [["Sc", "4c", 0, 0.1391, 0.25], ["Si", "4c", 0, 0.4192, 0.25]], "relaxed_in": "r²SCAN+rVV10", "starting_structure": "a calculated one from the Materials Project", "before_relaxation": {"space_group": "Cmcm", "cell": {"a": 3.994, "b": 9.907, "c": 3.667}, "sites": [["Sc", "4c", 0, 0.1392, 0.25], ["Si", "4c", 0, 0.4194, 0.25]]}}, "notes_on_the_results": {"notes": ["Relaxed ScSi: space group Cmcm, 4 atoms in the primitive cell, 17.97 Å³ per atom, 3.37 g/cm³", "Neighbours: Sc has 7 Si (4 at 2.76, 1 at 2.77 and 2 at 2.95 Å) and 8 Sc (2 at 3.30, 4 at 3.48 and 2 at 3.66 Å). Si has 2 Si at 2.43 Å (98° apart) and 7 Sc (4 at 2.76, 1 at 2.77 and 2 at 2.95 Å).", "Formation energy: −0.891 eV per atom, from hcp Sc (space group P6_3/mmc, ferromagnetic in r²SCAN+rVV10, unlike the real metal; the moments lower it by about 40 meV per atom) and Si (space group Fd-3m).", "Cohesive energy: 5.41 eV per atom, from free atoms. The elements' own are Sc 4.21, Si 4.82. The calculated values leave out spin–orbit coupling, which lowers the cohesive energy of this crystal by 0.02 eV per atom, to 5.39. That estimate has only the changes in the elements' own cohesive energies.", "Magnetism: no moments. No lower state came from starting with parallel spins.", "Band gap (r²SCAN+rVV10): none, so it is a metal. The density of states at the Fermi level, averaged over about 0.1 eV, is 0.48 per eV per atom."]}, "run_times": {"this_calculation": ["r²SCAN+rVV10 single point, 4 runs (4 atoms): from 5 s (144 k-points, spin-polarised) to 6 s (448 k-points, spin-polarised, light settings) on 4 vCPUs, summing to 21 s.", "r²SCAN+rVV10 relaxation (4 atoms, 480 k-points, 5 steps): 9 s on 4 vCPUs (Intel Xeon).", "r²SCAN+rVV10 relaxation (4 atoms, 2,880 k-points, 5 steps): 14 s on 16 vCPUs (Intel Xeon).", "r²SCAN+rVV10 single point with band energies (4 atoms, 648 k-points, bands at 491 k-points): 4 s on 16 vCPUs (AMD EPYC).", "Together these used 6.8 vCPU-minutes."]}}